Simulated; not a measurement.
{"formula": "Ga2SnO4", "space_group": "Ama2", "property": "orbital make-up of the electronic states", "method": {"name": "r²SCAN, with Löwdin's projections of the states", "program": "our DFT code", "known_error": "In our tests on 61 crystals, our DFT code and VASP agreed within 0.05 eV on a centre and 1 point on a share nine times in ten, but another choice of orbitals often changes a share by 10 to 60% of itself, and typically moves a centre by 0.1 eV, or by 0.3 for an early metal's d and 0.7 for a metal's p."}, "notes": ["Our DFT code projects the states on free atoms' orbitals, made orthogonal by Löwdin's method, and our own script averages over energy, so counts and shares are approximate.", "A shell's centre is the mean energy of the middle 80% of its filled states, over all its element's atoms, and its marks are the means around their 10% and 90% points. Its count includes its share of the bonds, so a formally empty shell has one too.", "What a shell has below the lowest energy that is counted, as in the 2s bands of N, O and F, is left out, so its count can be short.", "Energies are from the valence-band top, and states are counted down to −12 eV, or −17 for Ga 4s and Sn 5s. A shell may have gaps between its marks, so its centre is a mean and needn't be a level. Weight in a distant band can pull a mark far out, and the centre too.", "The shares of the highest filled and the lowest empty state are means over any states that are degenerate with them. Those within 0.3 eV can differ, since a flatter band nearby can outweigh that state.", "The rest of the states lies in shells that aren't named, such as most elements' outer s, or in no orbital, as between the atoms.", "These states are calculated without spin–orbit coupling, which would split Sn 5p.", "The remaining notes are on the crystal's structure and ground state.", "The gap in r²SCAN is typically 20 to 30% too narrow, by our tests."], "structure": {"cell": {"a": 8.456, "b": 9.568, "c": 5.162}, "sites": [["Ga", "8c", 0.0514, 0.1704, 0], ["Sn", "4b", 0.25, 0.0469, 0.4752], ["O", "4a", 0, 0, 0.1324], ["O", "4b", 0.25, 0.1855, 0.158], ["O", "8c", 0.07, 0.1895, 0.647]], "relaxed_in": "r²SCAN", "starting_structure": "a calculated one, made by putting other elements into a structure from the Materials Project or the Crystallography Open Database and relaxing it with the learned potential PET-OMat"}, "values": {"filled_shells": {"Ga 4s": {"electrons_per_atom": 0.5, "centre_eV": -6.37, "lower_mark_eV": -7.8, "upper_mark_eV": -4.0}, "Ga 4p": {"electrons_per_atom": 0.8, "centre_eV": -4.08, "lower_mark_eV": -6.3, "upper_mark_eV": -2.2}, "Sn 5s": {"electrons_per_atom": 1.6, "centre_eV": -3.51, "lower_mark_eV": -7.1, "upper_mark_eV": -0.1}, "Sn 5p": {"electrons_per_atom": 1.1, "centre_eV": -2.56, "lower_mark_eV": -5.0, "upper_mark_eV": -0.2}, "O 2p": {"electrons_per_atom": 5.0, "centre_eV": -3.2, "lower_mark_eV": -6.3, "upper_mark_eV": -1.4}}, "shares_within_0.3_eV_of_the_valence_band_top_percent": {"O 2p": 44, "Sn 5s": 33, "Sn 5p": 17, "Ga 4p": 3, "Ga 4s": 1, "the rest": 3}, "shares_within_0.3_eV_of_the_conduction_band_bottom_percent": {"Sn 5p": 42, "Ga 4s": 15, "O 2p": 14, "Ga 4p": 10, "Sn 5s": 2, "the rest": 17}, "shares_of_the_highest_filled_state_percent": {"O 2p": 46, "Sn 5s": 30, "Sn 5p": 17, "Ga 4p": 3, "Ga 4s": 1, "the rest": 3}, "shares_of_the_lowest_empty_state_percent": {"Sn 5p": 43, "Ga 4s": 16, "O 2p": 12, "Ga 4p": 10, "the rest": 19}}, "ground_state": {"method": "r²SCAN", "program": "our DFT code", "energy_above_hull_meV_per_atom": 69, "magnetic_order": "none"}, "run_times": {"this_property": ["Our DFT code, r²SCAN single point with density of states (14 atoms, 108 k-points, 1,008-point k-mesh for the density of states): 31 s on 16 vCPUs (AMD EPYC)."]}}